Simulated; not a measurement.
{"formula": "MgBeSn2P4", "space_group": "I-4", "property": "Seebeck coefficient against doping and temperature", "of": {"carriers": "holes"}, "method": {"name": "Boltzmann equation at a constant relaxation time, on r²SCAN's bands with spin–orbit coupling", "program": "The DFT code and BoltzTraP2 26.3.1", "known_error": "In our only tests with gaps over 1 eV in r²SCAN, on three oxides and TiCoSb, whose gaps reach 2.2 eV, it fell short of all 14 measured coefficients, typically by a third."}, "notes": ["BoltzTraP2 interpolated the bands from 375 k-points that symmetry leaves distinct, and misses further points near the edges by about 1 meV.", "Each mass is that of one parabolic band with as many holes and the same conductivity or Seebeck coefficient.", "The values without an axis are for grains of all orientations side by side.", "While one sign of carrier conducts, the coefficient depends on how the relaxation time changes with energy, and not on its length. The second set of values has scattering in proportion to the density of states, which in doped crystals missed measurements by more, nearly always falling short, and sometimes had the wrong sign.", "Doping only moves the Fermi level in the static crystal's bands, which is crude at 10²¹ per cm³. Phonon drag and polarons are left out, and whether the crystal can be so doped or so heated isn't calculated.", "The remaining notes are on the crystal's structure and ground state.", "The gap in r²SCAN is typically 20 to 30% too narrow, by our tests."], "structure": {"cell": {"a": 5.613, "c": 11.34}, "sites": [["Mg", "2a", 0, 0, 0], ["Be", "2c", 0, 0.5, 0.25], ["Sn", "2b", 0, 0, 0.5], ["Sn", "2d", 0, 0.5, 0.75], ["P", "8g", 0.2251, 0.2739, 0.1346]], "relaxed_in": "r²SCAN", "starting_structure": "a calculated one from the Open Quantum Materials Database"}, "values": {"net_doping_per_cm3": [1e+18, 1e+19, 1e+20, 1e+21], "seebeck_coefficient_microvolt_per_K": {"300 K": [512, 320, 156, 54], "600 K": [636, 438, 251, 99], "900 K": [699, 502, 308, 136]}, "seebeck_coefficient_with_scattering_by_density_of_states_microvolt_per_K": {"300 K": [389, 208, 87, 32], "600 K": [535, 340, 169, 59], "900 K": [611, 415, 229, 83]}, "seebeck_coefficient_by_axis_microvolt_per_K": {"a": {"300 K": [510, 318, 154, 54], "600 K": [633, 436, 248, 100], "900 K": [697, 500, 306, 136]}, "c": {"300 K": [516, 324, 163, 53], "600 K": [642, 445, 256, 98], "900 K": [703, 505, 310, 134]}}, "conductivity_over_relaxation_time_1e18_per_ohm_m_s": {"300 K": [0.051, 0.5, 4.8, 45], "600 K": [0.047, 0.47, 4.7, 44], "900 K": [0.045, 0.45, 4.5, 43]}, "conductivity_over_relaxation_time_by_axis_1e18_per_ohm_m_s": {"a": {"300 K": [0.054, 0.53, 5.1, 46], "600 K": [0.049, 0.49, 4.8, 45], "900 K": [0.047, 0.47, 4.6, 44]}, "c": {"300 K": [0.044, 0.44, 4.3, 44], "600 K": [0.044, 0.43, 4.3, 43], "900 K": [0.043, 0.43, 4.3, 41]}}, "undoped_seebeck_coefficient_microvolt_per_K": {"900 K": -84}, "undoped_seebeck_coefficient_with_scattering_by_density_of_states_microvolt_per_K": {"900 K": -313}, "undoped_seebeck_coefficient_by_axis_microvolt_per_K": {"a": {"900 K": -207}, "c": {"900 K": 359}}, "undoped_conductivity_over_relaxation_time_1e18_per_ohm_m_s": {"900 K": 0.0015}, "undoped_conductivity_over_relaxation_time_by_axis_1e18_per_ohm_m_s": {"a": {"900 K": 0.0017}, "c": {"900 K": 0.00095}}, "undoped_carriers_of_each_sign_per_cm3": {"900 K": 1.5e+16}, "fermi_level_below_the_valence_band_top_eV": {"300 K": [-0.07, -0.01, 0.07, 0.25], "600 K": [-0.22, -0.1, 0.03, 0.24], "900 K": [-0.4, -0.22, -0.03, 0.22]}, "conductivity_mass_in_electron_masses": {"300 K": [0.56, 0.56, 0.59, 0.62], "600 K": [0.6, 0.6, 0.6, 0.63], "900 K": [0.62, 0.62, 0.63, 0.66]}, "seebeck_mass_in_electron_masses": {"300 K": [1.2, 1.2, 1.4, 1.8], "600 K": [1.5, 1.5, 1.6, 1.8], "900 K": [1.6, 1.6, 1.7, 1.8]}, "highest_power_factor_over_relaxation_time_1e10_W_per_m_K2_s": {"300 K": 14, "600 K": 45, "900 K": 79}, "doping_at_that_power_factor_per_cm3": {"300 K": 5e+20, "600 K": 7e+20, "900 K": 1e+21}, "seebeck_coefficient_at_that_power_factor_microvolt_per_K": {"300 K": 82, "600 K": 121, "900 K": 138}, "with_a_coefficient_of_at_least_100_microvolt_per_K": {"highest_power_factor_over_relaxation_time_1e10_W_per_m_K2_s": {"300 K": 14}, "doping_at_that_power_factor_per_cm3": {"300 K": 3e+20}, "seebeck_coefficient_at_that_power_factor_microvolt_per_K": {"300 K": 100}}, "gap_of_these_bands_eV": 1.43}, "ground_state": {"method": "r²SCAN", "program": "dft", "energy_above_hull_meV_per_atom": 30, "magnetic_order": "none"}, "notes_on_the_results": {"notes": ["The bands have a gap of 1.43 eV, against a gap of 1.45 eV without spin–orbit coupling.", "Within 0.3 eV of their top, the valence bands have maxima at Γ (one valley), at Γ (one valley, 0.04 eV lower) and at Γ (one valley, 0.14 eV lower).", "The undoped values hang on the gap, and the coefficient above all on the assumption that electrons and holes have the same relaxation time. At 900 K they hold only for a perfect crystal, since a real one's defects can outnumber so few carriers. At 300 and 600 K the gap is too wide for the sums to give them.", "The highest power factor is sought among the dopings of 10¹⁷ to 10²¹ per cm³ that give the coefficient the carriers' own sign, and leave the Fermi level within 0.5 eV of the gap. At 300 K its coefficient is under 100 μV/K in size, so the carriers' own conduction of heat would leave a poor thermoelectric."]}, "run_times": {"this_property": ["r²SCAN+SOC single point with band energies, 3 runs (8 atoms, 4×4×4 k-mesh): from 10 s (bands at 34 k-points) to 23 s (bands at 223 k-points) on 16 vCPUs (AMD EPYC), summing to 53 s.", "r²SCAN+SOC single point with band energies (8 atoms, 4×4×4 k-mesh, bands at 3 k-points): 12 s on 4 vCPUs (AMD EPYC).", "BoltzTraP2, band interpolation and Boltzmann transport (8 atoms, 16 bands, 375 irreducible k-points): 18 s on 4 vCPUs (AMD EPYC).", "BoltzTraP2, band interpolation and search for valleys (8 atoms, 16 bands, 375 irreducible k-points): 18 s on 4 vCPUs (AMD EPYC).", "Together these used 17 vCPU-minutes."]}}